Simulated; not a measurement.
{"formula": "CaIrSiO6", "space_group": "P-31c", "property": "a calculation that gave no result", "of": {"calculation": "magnetocrystalline anisotropy", "settings": {"functional": "r2SCAN", "self-consistent": false}}, "method": {"name": "magnetocrystalline anisotropy, for the crystal as relaxed in r²SCAN", "program": "dft"}, "notes": ["The remaining notes are on the crystal's structure and ground state.", "The magnetic orders were compared without spin–orbit coupling, which is strong on Ir, and can change which is lowest.", "r²SCAN can choose the wrong magnetic order, or give one to a crystal that really has none."], "caution": "The crystal's structure or ground state is in some doubt; see the notes after the results.", "structure": {"cell": {"a": 4.924, "c": 10.038}, "sites": [["Ca", "2b", 0, 0, 0], ["Ir", "2c", "1/3", "2/3", 0.25], ["Si", "2d", "2/3", "1/3", 0.25], ["O", "12i", 0.0218, 0.3805, 0.65]], "relaxed_in": "r²SCAN", "starting_structure": "a calculated one from the Alexandria database"}, "ground_state": {"method": "r²SCAN", "program": "dft", "energy_above_hull_meV_per_atom": 73, "magnetic_order": "antiferromagnetic", "kind_of_order_is_decided_in_this_method": false}, "notes_on_the_results": {"notes": ["The anisotropy is not settled, since second variation couldn't be solved, and self-consistent runs alone aren't made for an order of so low a symmetry. The finest k-mesh has 32 points, with a smearing of 0.05 eV.", "The remaining notes are on the crystal's structure and ground state.", "The magnetic order is undecided, since the states that were compared may fill their orbitals differently.", "Without a U, the gap in r²SCAN of a compound with moments on an open d shell can be several times too narrow."]}, "run_times": {"this_calculation": ["r²SCAN single point with force-theorem magnetic anisotropy, stopped by an error (36 atoms, 32 k-points, spin-polarised): 53 s on 16 vCPUs (AMD EPYC).", "r²SCAN single point (36 atoms, 32 k-points, spin-polarised): 22 s on 16 vCPUs (AMD EPYC).", "pymatgen, Ewald sums of magnetic dipoles: 1 s on 4 vCPUs (AMD EPYC).", "Together these used 20 vCPU-minutes."]}}